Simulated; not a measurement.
{"formula": "AgScP2S6", "space_group": "P-31c", "property": "point defect", "of": {"defect": "O on S's site"}, "method": {"name": "HSE06 supercell at one k-point, with the atoms held where r²SCAN+rVV10 left them after a search in PBEsol, and corrected for its size", "program": "VASP 6.6.1, with our DFT code for the band gap and the permittivities, and pydefect 0.10.1 for the correction", "known_error": "This sort of defect wasn't checked systematically, but donors' levels deeper than 0.1 eV were 0.3 eV from measured ones on average, and anion vacancies' 0.5 eV."}, "notes": ["Charges from +2 to −2 were calculated, in a supercell of 60 atoms whose images lie 10.7 Å apart. There, at one mean-value k-point, away from Γ, VASP relaxed 13 defect structures with PBEsol, and then, with r²SCAN+rVV10, the best at each charge that the defect held. A relaxation stops, often at its first step in the second functional, once it is predicted to gain under 4 meV more in the first or 8 meV in the second, and that gain is counted. One that runs out of steps may have up to 50 meV left. The size correction (after Kumagai and Oba) uses a static permittivity of 5.4 to 12.4 by axis.", "An electron that might trap itself beside it wasn't sought. Only the nearest neighbours are listed, so longer bonds may be left out.", "The remaining notes are on the crystal's structure and ground state.", "r²SCAN+rVV10 puts Cu's and Ag's filled d levels too high, so such a compound's gap is typically 0.6 to 1.1 eV too narrow, and can close."], "caution": "Some of these results are doubtful; see the notes after them.", "values": {"host_band_gap_eV": 2.96, "stable_charges": [0], "further_charges_may_be_stable": true, "transition_levels": []}, "structure": {"cell": {"a": 6.163, "c": 12.914}, "sites": [["Ag", "2c", "1/3", "2/3", 0.25], ["Sc", "2a", 0, 0, 0.25], ["P", "4f", "1/3", "2/3", 0.6644], ["S", "12i", 0.0303, 0.3383, 0.6209]], "relaxed_in": "r²SCAN+rVV10", "starting_structure": "a measured one from the Crystallography Open Database"}, "ground_state": {"method": "r²SCAN+rVV10", "program": "our DFT code", "energy_above_hull_meV_per_atom": 0, "magnetic_order": "none"}, "notes_on_the_results": {"notes": ["VASP then ran HSE06 on three of the defect's structures and on the perfect cell, with the atoms held. Those are the states that were stable in r²SCAN or might become so, and the hybrid hasn't tested any other charge. The valence-band top is the perfect cell's highest level, moved by r²SCAN's step from its k-point to the true top, and the gap of 3.0 eV is HSE06's by our DFT code.", "The study in r²SCAN has these doubts. A hole traps itself beside it by 0.28 eV, and in the perfect crystal by perhaps 0.20 eV, so the defect hardly binds it, and the energy and levels at a charge of +1 aren't counted. The hybrid ran only on its structures, so a level beside a charge of +1 isn't settled here either.", "The defect is neutral at every Fermi level, with no level found in the gap. No positive state was found to be stable in the gap. No negative state was found to be stable in the gap (though the crossing (0/−2) lies only 0.10 eV inside the conduction band).", "Counting from the valence-band top, the study from r²SCAN+rVV10's energies, in the same gap, has (+1/0) at 0.28 eV; (0/−2) unsettled at 2.92 eV. That study's energy at a charge of +1 isn't plain r²SCAN's, whose self-interaction tends to spread a carrier. The trapped hole's energy is taken from its orbital, as calculated in the same structure without that carrier. Not all of that study's levels are settled.", "At a charge of 0, it has 1 P at 1.54 Å, where S had 1 P at 2.03 Å, and lies 0.6 Å off the site.", "In HSE06 some of the charge is in a band at a charge of +1, so that state is left out.", "These further numbers aren't settled. A state at a charge of +1 isn't counted, since some of the charge is in a band. If it is counted, then by HSE06's own states, at +1, 0 and −2, (+1/0) lies 0.13 eV above the valence-band top. The energy of so spread a hole depends on the cell. At its one k-point, the perfect crystal's highest filled level lies 0.04 eV below the valence-band top, and the hole gains up to 0.10 eV by exchange with itself.", "HSE06 often makes so wide a gap too narrow, by a few tenths of an eV or, in the widest, by over 2 eV, so levels may lie further from one edge or both than is given, and one just inside the true gap may be missed."]}, "run_times": {"this_property": ["Our DFT code, r²SCAN single point, 2 runs (20 atoms): 9 s (32 k-points) and 14 s (108 k-points) on 4 vCPUs (AMD EPYC).", "Our DFT code, r²SCAN single point with band energies, 3 runs (20 atoms, 32 k-points): from 7 s (bands at 31 k-points) to 9 s (bands at 26 k-points) on 16 vCPUs (AMD EPYC), summing to 24 s.", "Our DFT code, r²SCAN single point with band energies (20 atoms, 75 k-points, bands at 4 k-points): 10 s on 4 vCPUs (AMD EPYC).", "Our DFT code, HSE06 single point with band energies (20 atoms, 32 k-points, bands at 4 k-points): 1.7 min on 16 vCPUs (AMD EPYC).", "Our DFT code, r²SCAN DFPT Γ-point phonons, permittivity and Born charges with their ground state (20 atoms, 48 k-points, further k-points of its own for the field's response): 64 s on 16 vCPUs (AMD EPYC).", "pydefect, finite-size charge corrections, 27 runs: 2 to 6 s each on 4 vCPUs (AMD EPYC), summing to 97 s.", "Its runs, timed or not, include those on the perfect crystal, and the semilocal search for the defect's structures."]}}